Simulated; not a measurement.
{"formula": "SiSe2", "space_group": "P2_1/c", "property": "point defect", "of": {"defect": "F on Se's site", "site": ["Se", "4e", 0.281, 0.0347, 0.6219]}, "method": {"name": "r²SCAN+rVV10 supercell at one k-point, searched from several starting structures in PBEsol, corrected for its size, and set against HSE06's band edges", "program": "VASP 6.6.1, with our DFT code for the band edges and the permittivity, and pydefect 0.10.1 for the correction"}, "notes": ["The remaining notes are on the crystal's structure and ground state.", "A crystal with this formula and space group has been made, but this one began from another, predicted structure, and needn't have the same arrangement of atoms.", "The gap in r²SCAN+rVV10 is typically 20 to 30% too narrow, by our tests."], "caution": "Some of these results are doubtful; see the notes after them.", "structure": {"cell": {"a": 6.877, "b": 16.45, "c": 11.982, "beta": 90.69}, "sites": [["Si", "4e", 0.1616, 0.1543, 0.2789], ["Si", "4e", 0.1658, 0.5034, 0.2927], ["Si", "4e", 0.3355, 0.1507, 0.7227], ["Si", "4e", 0.336, 0.693, 0.2247], ["Se", "4e", 0.0888, 0.6707, 0.0996], ["Se", "4e", 0.1617, 0.0274, 0.2011], ["Se", "4e", 0.161, 0.2467, 0.1384], ["Se", "4e", 0.2236, 0.1119, 0.8938], ["Se", "4e", 0.281, 0.0347, 0.6219], ["Se", "4e", 0.3324, 0.6092, 0.3757], ["Se", "4e", 0.3379, 0.676, 0.7879], ["Se", "4e", 0.4177, 0.171, 0.3986]], "relaxed_in": "r²SCAN+rVV10", "starting_structure": "a guess, made by putting other elements into another crystal's structure, and relaxing or resizing it with learned potentials"}, "values": {"host_band_gap_eV": 3.09, "stable_charges": [1, -1], "transition_levels": [{"charges": "+1/-1", "above_valence_band_eV": 1.85, "below_conduction_band_eV": 1.23}], "formation_energy_with_fermi_level_at_valence_band_top_eV": {"+1": -0.03, "0": 2.04, "-1": 3.67}, "formation_energy_with_fermi_level_in_mid_gap_eV": 1.51, "growth_for_these_energies": {"favours_the_defect": "most", "chemical_potentials_from_elements_at_0_K_eV": {"F": -4.25, "Se": -0.75}, "in_equilibrium_with": ["elemental Si", "solid SiF₄ from the Materials Project"]}, "capture_of_a_carrier": {"charge_before": -1, "captures": "hole", "zero_phonon_line_eV": 1.64, "relaxation_energy_eV": 0.63, "mean_phonon_energy_meV": 31, "huang_rhys_factor": null, "classical_barrier_to_nonradiative_capture_eV": 0.4, "emission_peak_if_radiative_eV": 1.0, "emission_width_at_300_K_eV": 0.45}}, "ground_state": {"method": "r²SCAN+rVV10", "program": "our DFT code", "energy_above_hull_meV_per_atom": 0, "magnetic_order": "none"}, "notes_on_the_results": {"notes": ["Charges from +1 to −1 were calculated, in a supercell of 96 atoms whose images lie 13.7 Å apart. There, at one mean-value k-point, away from Γ, VASP relaxed 13 defect structures with PBEsol, and then, with r²SCAN+rVV10, the best at each charge that the defect held. A relaxation stops, often at its first step in the second functional, once it is predicted to gain under 4 meV more in the first or 8 meV in the second, and that gain is counted. One that runs out of steps may have up to 50 meV left. The size correction (after Kumagai and Oba) uses a static permittivity of 4.4 to 8.0 by axis. Of three sites it is on the one that is lowest at a charge of +1, by 0.50 and 0.70 eV in PBEsol. Its other charges were started only there, and on another site its levels may differ. Of the eight sites that Se has, only three were calculated.", "Aligned by the mean electrostatic potential, HSE06's valence-band top lies 0.32 eV below r²SCAN+rVV10's, and its conduction-band bottom 0.22 eV above r²SCAN+rVV10's, whose gap is 2.54 eV with the supercell's settings. Unless it is said below, a deep level stays put while those edges move, so its depth changes by that edge's shift.", "The level (+1/−1) takes more than one electron at once (negative U), and there the charge 0 lies 0.22 eV higher.", "At a charge of +1, it has 1 Si at 1.62 Å, where Se had 2 Si at 2.29 Å (of which 1 Si is now 2.98 Å away), and lies 0.7 Å off the site, and one Si atom has moved 1.0 Å away from the defect's site. At a charge of −1, it has 1 Si at 1.63 Å, where Se had 2 Si at 2.29 Å (of which 1 Si is now 3.36 Å away), and lies 1.0 Å off the site, and one Si atom has moved 1.0 Å towards the defect's site.", "At a charge of −1 the defect can capture a hole from the valence-band top, which frees 1.64 eV. The atoms then move, by 19.4 amu^½ Å in mass-weighted distance, and give 0.63 eV to phonons, so the emission peaks at 1.00 eV. Of that relaxation, 0.05 eV is the correction for the cell's size, mostly for the ions' polarisation beyond it. The motion and its forces are only those within the cell. By the forces that set off that motion, the phonons' mean energy is 31 meV, and so the Huang–Rhys factor is 21. That makes the band 0.33 eV wide at half its height in the cold, and 0.45 eV at 300 K. The two states' parabolas cross 0.40 eV up, which is the classical barrier to capture without light. Any error in HSE06's gap passes into these energies. This capture is at the level (0/−1), 1.64 eV above the valence-band top and 1.45 eV below the conduction-band bottom. That isn't among the levels above, since the state at a charge of 0 misses being stable by 0.22 eV where it comes nearest. In that state, with one unpaired electron and 48% of the atoms' spin on one Si, it has 1 Si at 1.60 Å, where Se had 2 Si at 2.29 Å (of which 1 Si is now 3.46 Å away), and lies 0.8 Å off the site, and one Si atom has moved 1.2 Å away from the defect's site. Stiff modes rule the phonons' mean energy, and far softer ones the atoms' motion, so that Huang–Rhys factor can't be trusted. In our tests in GaN, this method's emission peaks were 0.15 to 0.9 eV too low.", "F₂ is taken as no richer than at 1000 K and 1 bar, and all else is at 0 K. With the Fermi level less than 0.03 eV above the valence-band top its energy is below zero, so it would form until it had pushed the Fermi level back.", "Only the nearest neighbours are listed, so longer bonds may be left out. HSE06 often makes so wide a gap too narrow, by a few tenths of an eV or, in the widest, by over 2 eV, so levels may lie further from one edge or both than is given, and one just inside the true gap may be missed. The edges' error also passes into the formation energies of charged states, and of those with a shallow or localised carrier."], "on_the_method": {"known_error": "Twenty donors' levels were 0.15 eV from measured ones on average, but the seven deeper than 0.1 eV were 0.4 off and the worst 1.4; formation energies were 0.5 eV off for Schottky and Frenkel pairs, nearly all in halides, and a like calculation of neutral oxygen vacancies was 0.8 eV off."}}, "run_times": {"this_property": ["Our DFT code, r²SCAN single point, 2 runs (48 atoms): 16 s (8 k-points) and 29 s (36 k-points) on 16 vCPUs (AMD EPYC).", "Our DFT code, r²SCAN single point with band energies, 3 runs (48 atoms): from 18 s (20 k-points, bands at 4 k-points) to 36 s (8 k-points, bands at 28 k-points) on 16 vCPUs (AMD EPYC), summing to 75 s.", "Our DFT code, HSE06 single point with band energies (48 atoms, 4 k-points, bands at 1 k-point): 6.7 min on 32 vCPUs (Intel Xeon).", "Our DFT code, r²SCAN DFPT Γ-point phonons, permittivity and Born charges with their ground state (48 atoms, 12 k-points, 24-point k-mesh for the density and further k-points of its own for the field's response): 7.5 min on 16 vCPUs (AMD EPYC).", "pydefect, finite-size charge corrections, 13 runs: 2 to 3 s each on 4 vCPUs (Intel Xeon), summing to 27 s.", "Its runs, timed or not, include those on the perfect crystal, and any on an element, but not those behind its hull of competing phases."]}}